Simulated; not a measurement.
{"formula": "La3MgC4", "space_group": "C2/m", "property": "optical response and colour of a metal", "method": {"name": "r²SCAN", "program": "dft", "known_error": "In our tests on 21 metals, its reflectance near 633 nm missed the measured one by 4 percentage points in the median, but by 19 to 28 in copper, TiN and AuAl₂, and in an earlier test by 38 in VN."}, "notes": ["The spectrum is that of independent particles, without local fields or spin–orbit coupling. The free electrons' damping isn't calculated, but taken as 0.1 eV. The transitions between bands are smeared by 0.1 eV, and their lifetimes, which would smooth peaks and dips, are left out.", "A reflectance is a flat surface's at normal incidence, and the colour is that of its mirror reflection in daylight. They and ε are means over polarisations. The film is free-standing and has that mean ε, and the sunlight is AM1.5G. The sphere is far smaller than the wavelength, and a value for a range is a mean over photon energy.", "r²SCAN misplaces the f levels of La, so the transitions from or to them are unreliable.", "The lowest plasmon is taken as the first energy at which ε₁ rises through zero with an ε₂ under 2, or under 5 if that zero is sharp. The strongest peak of energy loss can lie far higher. Over 8 eV ε₁ often grazes zero, so the plasmon can be many eV wide, and another zero could have counted. Its energy hasn't been tested against measurement."], "values": {"unscreened_plasma_energy_of_free_electrons_eV": 3.2, "least_unscreened_plasma_energy_over_polarisations_eV": 2.99, "polarisation_of_plasmon_and_onset": "in the direction in which the crystal conducts best", "lowest_plasmon_eV": 12.78, "interband_onset_eV": null, "reflectance_percent": {"450 nm": 41, "550 nm": 43, "633 nm": 43, "650 nm": 43}, "permittivity_at_633_nm": {"ε1": 1.4, "ε2": 12}, "interband_ε2": {"0.5 eV": 47, "0.75 eV": 35, "1 eV": 21, "1.25 eV": 13, "1.5 eV": 11, "2 eV": 12, "3 eV": 5.9, "5 eV": 6.0}, "colour_CIELAB": {"L*": 72, "a*": -2, "b*": 3, "C*": 4}, "sunlight_absorbed_by_an_opaque_piece_percent": 50, "daylight_through_a_10_nm_film_percent": 37, "width_of_hyperbolic_range_eV": 0.0, "absorption_of_a_small_sphere_in_water_um2_per_um3": {"400 to 700 nm": 25, "700 to 1350 nm": 10}, "mean_interband_ε2_from_800_to_2500_nm": 24}, "structure": {"cell": {"a": 6.367, "b": 14.329, "c": 4.019, "beta": 128.72}, "sites": [["La", "2a", 0, 0, 0], ["La", "4h", 0, 0.3176, 0.5], ["Mg", "2b", 0, 0.5, 0], ["C", "8j", 0.1363, 0.1306, 0.6562]], "relaxed_in": "r²SCAN", "starting_structure": "a calculated one from the Alexandria database"}, "ground_state": {"method": "r²SCAN", "program": "dft", "energy_above_hull_meV_per_atom": 116, "magnetic_order": "none"}, "notes_on_the_results": {"notes": ["The free electrons' plasma energy is 3.20 eV (3.4 perpendicular to the bc plane, 3.2 along b and 3.0 along c). The plasmon is given for light polarised in the direction in which the crystal conducts best. That polarisation's ε₁ first rises through zero at 1.28 eV, but with an ε₂ of 12 that is too damped to count as a plasmon. The lowest zero that is sharp, or has little loss, is the plasmon at 12.78 eV.", "Up to 8 eV, the mean ε₂ of the transitions between bands has local peaks of 7.2 at 3.7 eV and 6.6 at 5.4 eV. For light polarised in the direction in which the crystal conducts best, the ε₂ of the transitions between bands is already over 1 at 0.3 eV, the lowest energy that is looked at, so no onset is given. A clear window, in which it stays under 1 just above the plasmon, is looked for only where the plasmon lies under 5 eV.", "At 633 nm, by axis, ε is −1.4 + 12i along b, 1.3 + 7.9i at 17° from c and 4.2 + 16i at 56° from a. Depending on the polarisation, the reflectance runs from 33 to 48%, a contrast of 15 points.", "Between 0.5 and 5 eV, a small sphere of it in water absorbs with its most prominent peak at 2.92 eV, where its cross-section for each volume is 38 μm² per μm³ and ε is 0.09 + 5.4i for the polarisation that absorbs most. By 5 eV that cross-section has risen further, to 47. The sphere's plasmon needs ε₁ near −3.5 and a small ε₂.", "From 5.44 eV to 8 eV, the highest that is looked at, ε₁ is negative for one polarisation and positive for another, and that is the widest of several such stretches. But to count as hyperbolic it has to be larger in size than ε₂ in both, and no such range is 0.05 eV wide. Within that stretch it comes nearest at 6.68 eV, where ε is −1.3 + 3.9i perpendicular to the bc plane and 1.4 + 4.3i along c."]}, "run_times": {"this_property": ["r²SCAN single point with independent-particle optics (8 atoms, 405 k-points, 110 bands, k·p interpolation between the k-points): 3.0 min on 4 vCPUs (Intel Xeon)."]}}